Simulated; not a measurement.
{"formula": "TiNi10B3", "space_group": "Fm-3m", "property": "relaxed structure and formation energy", "method": {"name": "r²SCAN", "program": "dft", "known_error": "On alloys and other crystals with few anions or none in our tests, it missed measured formation enthalpies by 0.05 eV per atom and volumes by 1.5% on average. Its competing phases and elements may have used any of our builds. Put on one zero, their energies agreed within 0.13 meV per atom in nine of ten, but about one magnetic run in fifty ended in another state."}, "notes": ["A learned potential took the relaxation's first steps, and DFT finished it. No distortion of lower symmetry was looked for, except any that an order of spins or orbitals brings, so the crystal may be unstable against one.", "The hull is built from a list of measured and predicted phases of these elements, in the same method. Most of those were relaxed by a learned potential and then loosely by DFT, which in a few left the potential's cell as it was.", "In our tests the cohesive energies of 22 transition metals missed by 0.4 eV per atom on average, and a compound carries its elements' errors in proportion.", "The states at the Fermi level are averaged over about 0.1 eV.", "A label such as Ni1 counts that element's sites, in the structure's order.", "Our list of phases has no other structure of this formula, so none was compared."], "structure": {"cell": {"a": 10.356}, "sites": [["Ti", "8c", 0.25, 0.25, 0.25], ["Ni", "32f", 0.3826, 0.3826, 0.3826], ["Ni", "48h", 0, 0.1688, 0.1688], ["B", "24e", 0.2688, 0, 0]], "relaxed_in": "r²SCAN", "before_relaxation": {"source": "a calculated one from the Alexandria database", "space_group": "Fm-3m", "cell": {"a": 10.461}, "sites": [["Ti", "8c", 0.25, 0.25, 0.25], ["Ni", "32f", 0.3829, 0.3829, 0.3829], ["Ni", "48h", 0, 0.1689, 0.1689], ["B", "24e", 0.2688, 0, 0]]}}, "values": {"formation_energy_eV_per_atom": -0.326, "energy_above_hull_meV_per_atom": 40, "cohesive_energy_eV_per_atom": 5.31, "band_gap_eV": 0.0, "states_at_fermi_level_per_eV_per_atom": 0.48, "unenhanced_sommerfeld_coefficient_mJ_per_K2_per_mol_of_atoms": 1.13, "density_g_per_cm3": 7.98, "volume_Å3_per_atom": 9.92, "magnetic_order": "none", "dimensions_of_bonding": 3, "is_polar": false, "nearest_neighbours_Å": {"Ni–B": 2.03, "Ti–Ni": 2.38}, "neighbours": {"Ti": "16 Ni (4 at 2.38 and 12 at 2.85 Å)", "Ni1": "3 B at 2.08 Å, 1 Ti at 2.38 Å and 9 Ni (3 at 2.43 and 6 at 2.58 Å)", "Ni2": "2 B at 2.03 Å (151° apart), 9 Ni (1 at 2.38, 4 at 2.47 and 4 at 2.58 Å) and 2 Ti at 2.85 Å", "B": "8 Ni (4 at 2.03 and 4 at 2.08 Å) [BNi₈ square antiprism]"}, "lowest_mixture_of_other_formulas": [{"formula": "Ti2Ni21B6", "space_group": "Fm-3m", "share_of_atoms": 0.414, "formation_energy_eV_per_atom": -0.356, "structure_is_from": "the Materials Project"}, {"formula": "Ti3Ni20B6", "space_group": "Fm-3m", "share_of_atoms": 0.414, "formation_energy_eV_per_atom": -0.427, "structure_is_from": "the Materials Project"}, {"formula": "Ni3B", "space_group": "Pnma", "share_of_atoms": 0.171, "formation_energy_eV_per_atom": -0.241, "structure_is_from": "the Materials Project"}], "energy_above_that_mixture_meV_per_atom": 40}, "notes_on_the_results": {"notes": ["The formation energy is relative to ω-Ti (lower in r²SCAN than its usual form), ferromagnetic fcc Ni and α-rhombohedral B.", "No lower state came from starting with parallel or opposed spins."]}, "run_times": {"relaxation_and_ground_state": ["The learned potential PET-OMat, first guess at the structure, which DFT may not use (28 atoms): 7 s on 4 vCPUs (Intel Xeon).", "r²SCAN single point, 7 runs (28 atoms): from 7 s (5×5×5 k-mesh, light settings) to 19 s (5×5×5 k-mesh, spin-polarised, light settings) on 4 vCPUs (AMD EPYC), summing to 95 s.", "r²SCAN single point, 5 runs (spin-polarised, light settings): from 9 s to 35 s (both of those: 28 atoms, 5×5×5 k-mesh) on 16 vCPUs (AMD EPYC), summing to 1.9 min.", "r²SCAN relaxation (28 atoms, 5×5×5 k-mesh, 8 steps): 11 s on 16 vCPUs (AMD EPYC).", "r²SCAN single point with band energies (28 atoms, 6×6×6 k-mesh, bands at 47 k-points): 10 s on 16 vCPUs (AMD EPYC).", "Together these used 42 vCPU-minutes."]}}